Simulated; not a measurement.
{"series": "W(CH3)4* → W(CH3)3* + CH3*, on the clean faces of conductors", "what_changes": "the face", "about": "These values are gathered from the members' own records, and the series may have further members that aren't given here. A pair of members is compared in the methods that have both. The methods disagree on it if two put it in opposite orders, each by more than any stated margin, and it's otherwise too close to tell if one is within that margin. Signs are counted likewise. A percentage is null where the mean size is within the margin. Agreement between methods doesn't show that they're right.", "quantities": [{"quantity": "the reaction's energy, in eV", "methods_and_checks": ["Plane-wave PAW DFT. rev-vdW-DF2 made the structures and vibrations, from starts that learned potentials proposed, and r²SCAN+rVV10, optB88-vdW and RPBE are single points on those structures. optB88-vdW is close kin to rev-vdW-DF2, so their agreement shows little, and RPBE has no dispersion, so it binds large fragments too weakly. A star marks what is adsorbed. Each fragment is alone in its cell on a clean face, where a film that grows is crowded and rough. Energies are electronic, with no zero-point energy unless they say so. Against 9 binding energies of H, O and small molecules on Ru, Rh and Ir, derived from measurements, the mean absolute error was 0.33 eV (29% of the mean size) in rev-vdW-DF2, 0.49 (43%) in r²SCAN+rVV10, 0.33 (29%) in optB88-vdW and 0.29 (25%) in RPBE. In rev-vdW-DF2, all of them were too strong. RPBE's error is mostly that of NH₃ and two alkanes, which it binds too weakly or not at all. In rev-vdW-DF2, 7 differences between them of over 0.2 eV (0.61 on average) were 25% off, and 100% had the right sign. So rev-vdW-DF2 missed our pass mark (0.2 eV and 25%, with differences under 50% off and 85% right in sign). Trends between faces are barely tested. No measured case had a halogen, a precursor or a large ligand, or was on Mo or a compound. In all 26 whole reactions that were checked against tabulated enthalpies (of metal halides, carbonyls and RuO₄), all four methods put the way from the gaseous precursor to the film too far uphill, by a mean 1.6 to 1.9 eV a molecule (47% to 57% of the mean size). Their spread doesn't show this error, and how it's shared among the steps is unknown."], "members": [{"member": "W(110)", "rev-vdW-DF2": -0.65, "r²SCAN+rVV10": -0.73, "optB88-vdW": -0.64, "RPBE": -0.88}, {"member": "tetragonal WSi₂(112)", "rev-vdW-DF2": -1.14, "r²SCAN+rVV10": -1.14, "optB88-vdW": -1.2, "RPBE": -1.4}], "agreement": {"margin": 0.05, "all methods but RPBE": {"on_each_member's_sign": {"agree": 2, "disagree": 0}, "on_each_pair's_order": {"agree": 1, "disagree": 0}}, "all methods": {"on_each_member's_sign": {"agree": 2, "disagree": 0}, "on_each_pair's_order": {"agree": 1, "disagree": 0}}, "r²SCAN+rVV10 against rev-vdW-DF2": {"on_each_member's_sign": {"agree": 2, "disagree": 0}, "on_each_pair's_order": {"agree": 1, "disagree": 0}, "mean_difference": -0.04, "mean_absolute_difference_as_percent_of_the_mean_size": 4.5, "mean_absolute_difference_in_changes_between_members_as_percent_of_their_mean_size": 16.3}, "optB88-vdW against rev-vdW-DF2": {"on_each_member's_sign": {"agree": 2, "disagree": 0}, "on_each_pair's_order": {"agree": 1, "disagree": 0}, "mean_difference": -0.025, "mean_absolute_difference_as_percent_of_the_mean_size": 3.9, "mean_absolute_difference_in_changes_between_members_as_percent_of_their_mean_size": 14.3}, "RPBE against rev-vdW-DF2": {"on_each_member's_sign": {"agree": 2, "disagree": 0}, "on_each_pair's_order": {"agree": 1, "disagree": 0}, "mean_difference": -0.245, "mean_absolute_difference_as_percent_of_the_mean_size": 27.4, "mean_absolute_difference_in_changes_between_members_as_percent_of_their_mean_size": 6.1}}}, {"quantity": "the barrier, as the rise from the reactants to the highest of them, the top and the products, in eV", "methods_and_checks": ["Plane-wave PAW DFT. rev-vdW-DF2 made the structures and vibrations, from starts that learned potentials proposed, and r²SCAN+rVV10, optB88-vdW and RPBE are single points on those structures. optB88-vdW is close kin to rev-vdW-DF2, so their agreement shows little, and RPBE has no dispersion, so it binds large fragments too weakly. A star marks what is adsorbed. Each fragment is alone in its cell on a clean face, where a film that grows is crowded and rough. Energies are electronic, with no zero-point energy unless they say so. Against 15 barriers of small molecules on Ru, Rh, Ir and NiAl, derived from measurements (three are those of functionals that match molecular beams, one of them RPBE), the mean absolute error was 0.41 eV (46% of the mean size) in rev-vdW-DF2, 0.50 (55%) in r²SCAN+rVV10, 0.35 (39%) in optB88-vdW and 0.16 (18%) in RPBE. On average rev-vdW-DF2 put the 7 from the gas 0.56 eV (77%) too low, the 5 splittings on the surface 0.29 eV (31%) too low and the 3 recombinations 0.28 eV (22%) too high. In rev-vdW-DF2, 29 differences between them of over 0.2 eV (0.87 on average) were 58% off, and 86% had the right sign. So rev-vdW-DF2 missed our pass mark (0.2 eV and 25%, with differences under 50% off and 85% right in sign). RPBE met it. Trends between faces are barely tested. No measured case had a halogen, a precursor or a large ligand, or was on Mo or a silicide. In all 26 whole reactions that were checked against tabulated enthalpies (of metal halides, carbonyls and RuO₄), all four methods put the way from the gaseous precursor to the film too far uphill, by a mean 1.6 to 1.9 eV a molecule (47% to 57% of the mean size). Their spread doesn't show this error, and how it's shared among the steps is unknown."], "members": [{"member": "W(110)", "rev-vdW-DF2": 0.05, "r²SCAN+rVV10": 0.03, "optB88-vdW": 0.06, "RPBE": 0.04}, {"member": "tetragonal WSi₂(112)", "note": "On the lowest proposed path DFT found no saddle, and its start relaxed straight to the products.", "rev-vdW-DF2": 0.07, "r²SCAN+rVV10": 0.09, "optB88-vdW": 0.0, "RPBE": 0.02}], "agreement": {"margin": 0.05, "all methods but RPBE": {"on_each_member's_sign": {"agree": 0, "disagree": 0, "too_close_to_tell": 2}, "on_each_pair's_order": {"agree": 0, "disagree": 1}}, "all methods": {"on_each_member's_sign": {"agree": 0, "disagree": 0, "too_close_to_tell": 2}, "on_each_pair's_order": {"agree": 0, "disagree": 1}}, "r²SCAN+rVV10 against rev-vdW-DF2": {"on_each_member's_sign": {"agree": 1, "disagree": 0, "too_close_to_tell": 1}, "on_each_pair's_order": {"agree": 0, "disagree": 0, "too_close_to_tell": 1}, "mean_difference": 0.0, "mean_absolute_difference_as_percent_of_the_mean_size": 33.3, "mean_absolute_difference_in_changes_between_members_as_percent_of_their_mean_size": null}, "optB88-vdW against rev-vdW-DF2": {"on_each_member's_sign": {"agree": 0, "disagree": 0, "too_close_to_tell": 2}, "on_each_pair's_order": {"agree": 0, "disagree": 0, "too_close_to_tell": 1}, "mean_difference": -0.03, "mean_absolute_difference_as_percent_of_the_mean_size": 66.7, "mean_absolute_difference_in_changes_between_members_as_percent_of_their_mean_size": null}, "RPBE against rev-vdW-DF2": {"on_each_member's_sign": {"agree": 0, "disagree": 0, "too_close_to_tell": 2}, "on_each_pair's_order": {"agree": 0, "disagree": 0, "too_close_to_tell": 1}, "mean_difference": -0.03, "mean_absolute_difference_as_percent_of_the_mean_size": 50.0, "mean_absolute_difference_in_changes_between_members_as_percent_of_their_mean_size": null}}}]}